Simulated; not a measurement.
{"formula": "Ta2V3Cr", "space_group": "R-3m", "property": "optical response and colour of a metal", "method": {"name": "r²SCAN", "program": "dft", "known_error": "In our tests on 21 metals, its reflectance near 633 nm missed the measured one by 4 percentage points in the median, but by 19 to 28 in copper, TiN and AuAl₂, and in an earlier test by 38 in VN."}, "notes": ["The spectrum is that of independent particles, without local fields or spin–orbit coupling. The free electrons' damping isn't calculated, but taken as 0.1 eV. The transitions between bands are smeared by 0.1 eV, and their lifetimes, which would smooth peaks and dips, are left out.", "A reflectance is a flat surface's at normal incidence, and the colour is that of its mirror reflection in daylight. They and ε are means over polarisations. The film is free-standing and has that mean ε, and the sunlight is AM1.5G. The sphere is far smaller than the wavelength, and a value for a range is a mean over photon energy.", "The lowest plasmon is taken as the first energy at which ε₁ rises through zero with an ε₂ under 2, or under 5 if that zero is sharp. The strongest peak of energy loss can lie far higher. Over 8 eV ε₁ often grazes zero, so the plasmon can be many eV wide, and another zero could have counted. Its energy hasn't been tested against measurement."], "structure": {"cell": {"a": 5.021, "c": 12.039}, "sites": [["Ta", "6c", 0, 0, 0.3748], ["V", "9d", 0.5, 0, 0.5], ["Cr", "3a", 0, 0, 0]], "relaxed_in": "r²SCAN", "starting_structure": "a calculated one from the Alexandria database"}, "values": {"unscreened_plasma_energy_of_free_electrons_eV": 3.28, "least_unscreened_plasma_energy_over_polarisations_eV": 3.17, "polarisation_of_plasmon_and_onset": "none, as they are those of the mean ε", "lowest_plasmon_eV": 21.17, "interband_onset_eV": null, "reflectance_percent": {"450 nm": 64, "550 nm": 61, "633 nm": 63, "650 nm": 63}, "permittivity_at_633_nm": {"ε1": 5.3, "ε2": 43}, "interband_ε2": {"0.5 eV": 52, "0.75 eV": 40, "1 eV": 36, "1.25 eV": 38, "1.5 eV": 39, "2 eV": 41, "3 eV": 18, "5 eV": 14}, "colour_CIELAB": {"L*": 83, "a*": 0, "b*": -1, "C*": 1}, "sunlight_absorbed_by_an_opaque_piece_percent": 39, "daylight_through_a_10_nm_film_percent": 11, "width_of_hyperbolic_range_eV": 0.0, "absorption_of_a_small_sphere_in_water_um2_per_um3": {"400 to 700 nm": 9.0, "700 to 1350 nm": 2.7}, "mean_interband_ε2_from_800_to_2500_nm": 40}, "ground_state": {"method": "r²SCAN", "program": "dft", "energy_above_hull_meV_per_atom": 0, "magnetic_order": "none"}, "notes_on_the_results": {"notes": ["The free electrons' plasma energy is 3.28 eV (3.2 across c and 3.5 along c). The mean ε₁ first rises through zero at 0.44 eV, but with an ε₂ of 65 that is too damped to count as a plasmon. The lowest zero that is sharp, or has little loss, is the plasmon at 21.17 eV.", "Up to 8 eV, the mean ε₂ of the transitions between bands has a local peak of 44 at 1.8 eV. It is already over 1 at 0.3 eV, the lowest energy that is looked at, so no onset is given. A clear window, in which it stays under 1 just above the plasmon, is looked for only where the plasmon lies under 5 eV.", "The absorption of a small sphere of it in water has no strong, clear peak between 0.5 and 5 eV, but rises to 38 μm² per μm³ by 5 eV. The sphere's plasmon needs ε₁ near −3.5 and a small ε₂.", "From 0.39 eV to 0.56 eV, ε₁ is negative for one polarisation and positive for another, and that is the widest of several such stretches. But to count as hyperbolic it has to be larger in size than ε₂ in both, and no such range is 0.05 eV wide. Within that stretch it comes nearest at 0.48 eV, where ε is 10 + 64i across c and −10 + 59i along c."]}, "run_times": {"this_property": ["r²SCAN single point with independent-particle optics (6 atoms, 9×9×9 k-mesh, 58 empty bands, k·p interpolation between the k-points): 6.4 min on 4 vCPUs (AMD EPYC)."]}}